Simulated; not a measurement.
{"formula": "VRhIrZn", "space_group": "F-43m", "property": "optical response and colour of a metal", "method": {"name": "r²SCAN", "program": "dft", "known_error": "In our tests on 21 metals, its reflectance near 633 nm missed the measured one by 4 percentage points in the median, but by 19 to 28 in copper, TiN and AuAl₂, and in an earlier test by 38 in VN."}, "notes": ["The spectrum is that of independent particles, without local fields or spin–orbit coupling. The free electrons' damping isn't calculated, but taken as 0.1 eV. The transitions between bands are smeared by 0.1 eV, and their lifetimes, which would smooth peaks and dips, are left out.", "A reflectance is a flat surface's at normal incidence, and the colour is that of its mirror reflection in daylight. They and ε are means over polarisations. The film is free-standing and has that mean ε, and the sunlight is AM1.5G. The sphere is far smaller than the wavelength, and a value for a range is a mean over photon energy.", "These are the figures of the magnetic order that is given, and can change much with that order. The plasma energy and colour can be far off if the moments are false.", "The lowest plasmon is taken as the first energy at which ε₁ rises through zero with an ε₂ under 2, or under 5 if that zero is sharp. The strongest peak of energy loss can lie far higher. Over 8 eV ε₁ often grazes zero, so the plasmon can be many eV wide, and another zero could have counted. Its energy hasn't been tested against measurement.", "The remaining notes are on the crystal's structure and ground state.", "r²SCAN can give a metal moments that are too large, or that the real one lacks, and can choose the wrong order."], "structure": {"cell": {"a": 6.003}, "sites": [["V", "4a", 0, 0, 0], ["Rh", "4c", 0.25, 0.25, 0.25], ["Ir", "4d", 0.75, 0.75, 0.75], ["Zn", "4b", 0.5, 0.5, 0.5]], "relaxed_in": "r²SCAN", "starting_structure": "a calculated one from the Alexandria database"}, "values": {"unscreened_plasma_energy_of_free_electrons_eV": 2.84, "lowest_plasmon_eV": 15.16, "interband_onset_eV": null, "reflectance_percent": {"450 nm": 61, "550 nm": 56, "633 nm": 58, "650 nm": 58}, "permittivity_at_633_nm": {"ε1": 12, "ε2": 33}, "interband_ε2": {"0.5 eV": 59, "0.75 eV": 28, "1 eV": 25, "1.25 eV": 30, "1.5 eV": 29, "2 eV": 32, "3 eV": 31, "5 eV": 9.1}, "colour_CIELAB": {"L*": 80, "a*": 3, "b*": -4, "C*": 5}, "sunlight_absorbed_by_an_opaque_piece_percent": 42, "daylight_through_a_10_nm_film_percent": 13, "absorption_of_a_small_sphere_in_water_um2_per_um3": {"400 to 700 nm": 7.2, "700 to 1350 nm": 3.0}, "mean_interband_ε2_from_800_to_2500_nm": 31}, "ground_state": {"method": "r²SCAN", "program": "dft", "energy_above_hull_meV_per_atom": 78, "magnetic_order": "ferromagnetic"}, "notes_on_the_results": {"notes": ["The mean ε₁ first rises through zero at 0.69 eV, but with an ε₂ of 32 that is too damped to count as a plasmon. The lowest zero that is sharp, or has little loss, is the plasmon at 15.16 eV.", "Up to 8 eV, the mean ε₂ of the transitions between bands has a local peak of 36 at 2.7 eV. It is already over 1 at 0.3 eV, the lowest energy that is looked at, so no onset is given. A clear window, in which it stays under 1 just above the plasmon, is looked for only where the plasmon lies under 5 eV.", "The absorption of a small sphere of it in water has no strong, clear peak between 0.5 and 5 eV, but rises to 57 μm² per μm³ by 5 eV. The sphere's plasmon needs ε₁ near −3.5 and a small ε₂."]}, "run_times": {"this_property": ["r²SCAN single point with independent-particle optics (4 atoms, 16×16×16 k-mesh, 65 bands, k·p interpolation between the k-points, spin-polarised): 1.9 min on 4 vCPUs (Intel Xeon)."]}}